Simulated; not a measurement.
{"step": "CH3OH* → CH3* + OH*", "covered_by": "F*, 14 in the cell, or 12.8 a nm²", "face": "Ir(211)", "about": "Part of a network of reactions for the thermal atomic layer deposition of Ir on itself. The slab was cut from the crystal at rev-vdW-DF2's lattice (a = 3.859 Å), and is 8.5 Å thick, with its lowest 50% of atoms held. It has (111) terraces three atoms wide, between (100) steps. In rev-vdW-DF2's tests of this slab with Cl, CO and an adatom, a finer k-mesh than the energies' moved an energy of adsorption by up to 0.008 eV (0.4%), a wider cell (where the site was the same) by 0.009 eV (0.5%), and more held layers by 0.02 eV (1.2%), where the percentages are of those energies' mean size.", "method": "Plane-wave PAW DFT in our DFT code. rev-vdW-DF2 made the structures and vibrations, from starts that learned potentials proposed, and r²SCAN+rVV10, optB88-vdW and RPBE are single points on those structures. optB88-vdW is close kin to rev-vdW-DF2, so their agreement shows little. RPBE has no dispersion, so it binds large fragments too weakly, to the slab and to each other. A star marks what is adsorbed. Energies are electronic, with no zero-point energy unless they say so. PET-MAD ran with D3 dispersion. The slab is Ir72, with its lowest 36 atoms held, in a cell of 1.09 nm² by 25 Å, with a dipole correction. Its k-mesh is 2×2 shifted for structures and 3×3 shifted for energies, which are extrapolated from a Gaussian smearing of 0.2 eV. Each energy had a search for lower electronic states. rev-vdW-DF2's also tested for a magnet, and the other methods have spin only where it found one. In a bond or a structure the slab's atoms are marked (s) and the layer's (l), and z is from the slab's highest atom under the layer alone. Atoms count as bonded within 1.22 times the sum of their covalent radii plus 0.1 Å, and hollows of different stacking aren't told apart. Wavenumbers are with the slab held still, so by the reduced mass the stretch of a bond to one of its atoms is too low, by up to about half where that atom is much the lighter. The layer is held still too, so the stretch of a heavy atom's bond to one of its light atoms can be several times too low. The layer's copies are spectators, and whatever the equation names is added to them. Every structure has that same count, which stay whole on the slab but are arranged anew, and its energy is taken against the layer alone, as its own search arranged it, which needn't be the lowest way. What is added can squeeze the spectators into the rest of a small cell, which can cost more than on a wide face at this coverage. Only a metal atom that is added, bare or in a complex, may bond to spectators, and not if one of its ligands is their like. Any other bond to one counts as another species, and so as another step. Whether such a layer would form, or last at a process's temperature, isn't tested here. Each reactant and product is at its lowest found, in a cell of its own with the whole layer.", "the_layer_alone_in_rev-vdW-DF2": {"copies_by_their_bonds": {"F to 2 Ir": 8, "F to 1 Ir": 6}}, "search": "The learned potential PET-MAD began 18 scans and 40 guesses with the bonds half made, tried tops in 112 further arrangements of the spectators, and refined the lowest. Another search began from a low pose of CH3OH* that DFT had relaxed, and DFT also tried pulling that apart. DFT tried only the lowest few paths, and a lower one may exist. Moves between sites, of the spectators too, are taken to be faster than the step.", "known_errors": ["Against 15 barriers of small molecules on Ru, Rh, Ir and NiAl, derived from measurements (three are those of functionals that match molecular beams, one of them RPBE), the mean absolute error was 0.41 eV (46% of the mean size) in rev-vdW-DF2, 0.50 (55%) in r²SCAN+rVV10, 0.35 (39%) in optB88-vdW and 0.16 (18%) in RPBE. On average rev-vdW-DF2 put the 7 from the gas 0.56 eV (77%) too low, the 5 splittings on the surface 0.29 eV (31%) too low and the 3 recombinations 0.28 eV (22%) too high. In rev-vdW-DF2, 29 differences between them of over 0.2 eV (0.87 on average) were 58% off, and 86% had the right sign. So rev-vdW-DF2 missed our pass mark (0.2 eV and 25%, with differences under 50% off and 85% right in sign). RPBE met it. Trends between faces are barely tested. No measured case had a halogen, a precursor or a large ligand, or was on Mo or a silicide.", "That check is of clean faces. Among spectators only two values were checked, water's binding among O on Ru and CO's barrier to burning among O on Rh (with 0.44 of a layer, against the measured 0.5), and the mean absolute error was 0.18 eV (20% of the mean size) in rev-vdW-DF2, 0.33 (37%) in r²SCAN+rVV10, 0.18 (21%) in optB88-vdW and 0.27 (30%) in RPBE. These are too few for a pass.", "A lower arrangement may exist. A fragment that is no step's reactant has seldom had such a start.", "Of 161 random states and tops on covered faces, a search twice as long from another seed found one lower by over 0.1 eV for 29 (18%), by 1.12 eV at most, and only a higher one for 25. It found one for 1 of the 2 that had none.", "In 14 random cases with no spin in the narrower cells, VASP's r²SCAN+rVV10 gave the saddles' heights over their two ends within 0.008 eV of this program's on average (1.0% of their mean size), and 0.04 eV at worst."], "outcome": "The top is a saddle that was converged on DFT's forces, with a negative curvature along its mode. DFT relaxations from its two sides gave the structures before and after it. Those could stop at 0.05 eV/Å, so either may be a shelf and no true minimum.", "top_above_the_reactants_eV": {"covered": {"rev-vdW-DF2": 1.87, "r²SCAN+rVV10": 1.83, "optB88-vdW": 1.9, "RPBE": 2.29, "range": "0.46 eV, 23% of their mean size (0.07 eV without RPBE)"}, "clean": {"rev-vdW-DF2": 1.47, "r²SCAN+rVV10": 1.6, "optB88-vdW": 1.44, "RPBE": 1.6}}, "top_above_the_free_molecule_eV": {"covered": {"rev-vdW-DF2": 0.21, "r²SCAN+rVV10": 0.38, "optB88-vdW": 0.2, "RPBE": 1.27, "range": "1.07 eV, 208% of their mean size (0.18 eV without RPBE)", "signs": "agree"}, "clean": {"rev-vdW-DF2": 0.55, "r²SCAN+rVV10": 0.49, "optB88-vdW": 0.51, "RPBE": 1.33}}, "top_above_the_products_eV": {"covered": {"rev-vdW-DF2": 0.99, "r²SCAN+rVV10": 1.66, "optB88-vdW": 0.9, "RPBE": 0.61, "range": "1.05 eV, 101% of their mean size (0.76 eV without RPBE)"}, "clean": {"rev-vdW-DF2": 2.66, "r²SCAN+rVV10": 2.98, "optB88-vdW": 2.55, "RPBE": 2.72}}, "reaction_energy_eV": {"covered": {"rev-vdW-DF2": 0.88, "r²SCAN+rVV10": 0.17, "optB88-vdW": 1.0, "RPBE": 1.69, "range": "1.52 eV, 163% of their mean size (0.83 eV without RPBE)", "signs": "agree"}, "clean": {"rev-vdW-DF2": -1.19, "r²SCAN+rVV10": -1.38, "optB88-vdW": -1.12, "RPBE": -1.12}}, "rise_of_the_top_from_the_clean_face_eV": {"rev-vdW-DF2": -0.34, "r²SCAN+rVV10": -0.11, "optB88-vdW": -0.31, "RPBE": -0.06, "range": "0.28 eV, 137% of their mean size (0.23 eV without RPBE)", "signs": "agree"}, "rates": {"about": "By transition-state theory, at kT/h over the highest in free energy of the top and the two sides, with no tunnelling, diffusion or count of equivalent paths. Where two fragments meet, a constant is per site, and is to be multiplied by both coverages. The adsorbate's atoms vibrate harmonically on a rigid slab, with imaginary modes and those under 50 cm⁻¹ raised to that, which understates the entropy of what is loosely bound. They leave out the layer's own vibrations and the entropy of its arrangements.", "°C": [200, 300, 400], "forward": {"rev-vdW-DF2_zero_point_change_to_the_top_eV": -0.14, "rev-vdW-DF2_prefactor_over_the_top_at_300_°C_per_s": "4.2e+12", "log10_rate_constant_per_s": {"rev-vdW-DF2": [-5.9, -2.6, -0.2], "r²SCAN+rVV10": [-5.5, -2.3, 0.0], "optB88-vdW": [-6.1, -2.8, -0.4], "RPBE": [-10.4, -6.3, -3.4], "range": [4.9, 4.0, 3.4], "range_without_RPBE": [0.6, 0.5, 0.4]}}, "backward": {"rev-vdW-DF2_zero_point_change_to_the_top_eV": -0.01, "rev-vdW-DF2_prefactor_over_the_top_at_300_°C_per_s": "3.0e+13", "log10_rate_constant_per_s": {"rev-vdW-DF2": [3.0, 4.9, 6.2], "r²SCAN+rVV10": [-4.2, -1.0, 1.2], "optB88-vdW": [4.0, 5.7, 6.9], "RPBE": [7.1, 8.3, 9.1], "range": [11.3, 9.3, 7.9], "range_without_RPBE": [8.2, 6.7, 5.7]}}, "from_the_gas": {"about": "Of an ideal gas that is trapped at every collision, and then either leaves or takes this step, on 15 sites a nm². It assumes a free way to where the path begins, which may be a ready hole in the layer, so the real chance may be orders of magnitude lower.", "collisions_per_site_and_s_at_10_Pa": [14000.0, 13000.0, 12000.0], "log10_chance_per_collision_if_the_way_in_is_free": {"rev-vdW-DF2": [-6.2, -5.8, -5.5], "r²SCAN+rVV10": [-8.0, -7.3, -6.7], "optB88-vdW": [-6.1, -5.7, -5.4], "RPBE": [-17.5, -15.1, -13.4], "range": [11.4, 9.4, 8.0], "range_without_RPBE": [1.9, 1.6, 1.3]}}}, "in_rev-vdW-DF2": {"apart": {"CH3OH*": "O to 1 Ir", "CH3*": "C to 2 Ir; H to 1 Ir", "OH*": "O to 2 Ir"}, "along_the_path": {"before": {"eV_against_the_top_on_the_structures_mesh": -1.46, "parting_C1–O5_Å": 1.47, "bonded": "O to 1 Ir"}, "top": {"eV_against_the_top_on_the_structures_mesh": 0.0, "parting_C1–O5_Å": 2.33, "bonded": "O to 2 Ir"}, "after": {"eV_against_the_top_on_the_structures_mesh": -1.0, "parting_C1–O5_Å": 2.66, "bonded": "C to 1 Ir; O to 2 Ir"}}, "at_the_top": {"bonds_to_the_slab_Å": {"O5–Ir(s)": [2.08, 2.1]}, "own_bonds_Å": {"C1–H2": 1.09, "C1–H3": 1.09, "C1–H4": 1.09, "O5–H6": 1.01}, "bader_charge_e": 0.19, "bader_charges_e": {"C1": -0.05, "H2": 0.19, "H3": 0.14, "H4": 0.2, "O5": -0.92, "H6": 0.64}, "work_function_eV": {"the_layer_alone": 7.7, "with_it": 7.62}, "wavenumbers_cm-1": "294i 163 168 210 219 379 404 573 643 801 1053 1108 1338 1391 2935 3045 3118 3162", "to_the_nearest_spectators_Å": ["H6–F(l) 1.66", "H4–F(l) 1.83", "H2–F(l) 2.04"], "structure_Å": "C1 0.00 0.00 1.86; H2 0.02 1.09 1.96; H3 -0.74 -0.56 2.44; H4 0.87 -0.57 1.54; O5 -1.90 -0.30 0.55; H6 -2.28 0.55 0.95; Ir(s) -1.81 -0.04 -1.51; Ir(s) -3.24 -1.81 -0.05; F(l) -1.85 2.15 1.06; F(l) 2.31 -1.57 0.99; F(l) 0.66 3.02 1.82"}}, "doubts": ["The barrier to getting through the layer from the gas has no estimate here, and may be what limits this step."], "run_times": ["a search for a fragment's layers with the learned potential PET-MAD (98 atoms): 3,313 s on 16 vCPUs (AMD EPYC).", "anneals by molecular dynamics, and relaxations with a learned potential, and not DFT (86 atoms): 99 s on one shared H100.", "relaxations with a learned potential, and not DFT (86 atoms): 2 s on one shared H100.", "rev-vdW-DF2 relaxation of a slab in our DFT code, 4 runs (86 atoms): 66 to 117 s each on 16 vCPUs (AMD EPYC).", "rev-vdW-DF2 single point on a slab in our DFT code, with a search for lower electronic states, 3 runs (86 to 92 atoms): 36 to 457 s each on 16 vCPUs (AMD EPYC).", "a search for a fragment's poses with the learned potential PET-MAD (78 atoms): 302 s on 16 vCPUs (Intel Xeon).", "a search for a step's saddles with the learned potential PET-MAD, 3 runs (78 to 92 atoms): 1,625 to 2,124 s each on 16 vCPUs (AMD EPYC, Intel Xeon).", "a search for a fragment's poses among spectators with the learned potential PET-MAD (92 atoms): 600 s on 16 vCPUs (Intel Xeon).", "rev-vdW-DF2 search for a saddle and its ends in our DFT code, with the learned potential PET-MAD choosing the steps, 3 runs (92 atoms): 1,355 to 2,093 s each on 16 vCPUs (Intel Xeon).", "r²SCAN+rVV10 single point on a slab in our DFT code, with a search for lower electronic states, 2 runs (86 to 92 atoms): 187 to 232 s each on 16 vCPUs (AMD EPYC).", "optB88-vdW single point on a slab in our DFT code, with a search for lower electronic states, 2 runs (86 to 92 atoms): 60 to 106 s each on 16 vCPUs (AMD EPYC, Intel Xeon).", "RPBE single point on a slab in our DFT code, with a search for lower electronic states, 2 runs (86 to 92 atoms): 53 to 57 s each on 16 vCPUs (AMD EPYC).", "rev-vdW-DF2 force constants of an adsorbate by finite differences in our DFT code (92 atoms): 942 s on 16 vCPUs (Intel Xeon)."]}